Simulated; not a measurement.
{"material": "amorphous SiO₂/largely crystalline HfO₂ with an oxide layer of 75% Na and 25% Tb", "family": "dipole layers between amorphous silica and largely crystalline hafnia", "design": {"dopant": "Na", "codopant": "Tb", "share": 25}, "added_cations_1e14_per_cm2": {"Na": 5.44, "Tb": 1.81}, "method": "Learned potentials made this structure. NEP89 quenched the two films, and PET-MAD relaxed them, and then, with every mass set to 25 u, melted the middle of the stack at 5000 K, held it at 3200 K for 4.5 ps, cooled it to 1400 K in 9 ps and then to 100 K, and relaxed it. r²SCAN in our DFT code at 500 eV (PAW, Γ point, dipole correction) then relaxed it for up to 12 steps, towards 0.12 eV/Å. Atoms tagged 0 stayed where the potentials put them, and those tagged 2 moved as one body. The undoped stacks' and crystalline oxides' values were calculated beforehand in our DFT code, with the same PAW files. A threshold shift is the vacuum step of a blank, which is the same stack with a layer of HfO₂, less this stack's. The learned potential is poor for open 4f shells, so it melted Y in place of Tb, and only the DFT relaxation tells the two apart. There Tb is trivalent, with its 4f electrons held in the core, so their levels are left out of the gap.", "check_against_measurements": "This method missed its check: for six elements, differences between mean shifts were 0.32 V off, where 0.25 was allowed and predicting no change gives 0.44. That supports a large change's direction, and not its size. The other quantities are unchecked. No measured shift was compared for Na. No measured shift was compared for Tb.", "limits": "There is no silicon channel, gate metal or fixed charge, and the layer was put at the interface by hand. The potentials have no explicit long-range electrostatics. PET-MAD's energies favour large dipoles more than r²SCAN's do, so it probably exaggerates differences between layers. The slab's free faces can set its gap. The melt's height is fixed by an assumed volume for each oxide, which the added thickness mostly repeats.", "note": "This is one small glass. Its step scatters from glass to glass by 0.6 to 1.2 V, depending on the layer, so only the mean of many is a prediction. A state's shares are as our DFT code divides it among the atoms, and another division would give other shares.", "caution": "Some of these results are doubtful; see the notes after them.", "zero_of_the_shifts": "The blank only adds HfO₂ to HfO₂, which should shift nothing, yet its vacuum step lies 0.26 ± 0.05 V from that of the stack with no layer, for an unknown cause. So the zero of these shifts is unsure by about that much, and those from the blank were mostly more negative than the measured ones.", "threshold_shift_of_all_cells_V": {"mean": -1.317, "standard_error": 0.083, "cells": 126, "mean_from_the_stack_with_no_layer": -1.059}, "r2SCAN": {"vacuum_step_hafnia_less_silica_eV": -0.224, "slab_gap_eV": 4.147, "highest_filled_state_shares": {"O": 0.94, "Si": 0.04, "Hf": 0.01, "Tb": 0.0, "Na": 0.02}, "lowest_empty_state_shares": {"O": 0.64, "Si": 0.2, "Hf": 0.02, "Tb": 0.03, "Na": 0.1}, "threshold_shift_V": -1.466, "largest_force_left_eV_per_angstrom": 0.096, "dopants": {"Na": {"effective_coordination_number": 4.18, "oxygen_bond_angstrom": 2.357, "share_of_its_oxygens_on_Si": 0.71, "share_of_its_oxygens_on_Hf": 0.46}, "Tb": {"effective_coordination_number": 4.64, "oxygen_bond_angstrom": 2.243, "share_of_its_oxygens_on_Si": 0.45, "share_of_its_oxygens_on_Hf": 0.73}}, "Si_O_Si_bridges": 43, "oxygens_on_one_Si": 10, "O_O_bonds": 0}, "structure_from_the_learned_potentials": {"cell_angstrom": [10.5, 10.5, 28.0], "elements": "O O O O O O O O O Si O O Si Si O Si Si Si O O O O O O O Si O O O O O Si O O O O O O O O O O Si Si Si O Si O O O Si O O O Si Si O O Si Si Si O Si O Si Si O O Si O Si Si O Hf O O O O O O O Hf Hf O O O Hf Hf O Hf O O O Hf Hf O Hf O O O Hf O O O O O O Hf O O O O Hf O O Hf O Hf Hf O O O O Hf O Hf O O O O O Hf O Hf Hf O Hf Hf O Hf O Hf O O Tb Na O O Tb Na Na O O Na O Na O Na", "tags": "10010001001010111010110111011000110111100011001000000010111011111011000022212112122111212112221111111212121121222111112212211211122222122122212211111111111111", "positions_angstrom": [[2.437, 2.415, 10.414], [7.977, 2.748, 6.768], [0.426, 9.484, 7.351], [5.512, 7.733, 12.778], [2.584, 2.646, 5.641], [4.185, 0.449, 6.102], [9.515, 9.741, 5.164], [1.683, 5.882, 9.807], [2.039, 4.202, 7.667], [7.746, 1.691, 7.964], [3.335, 6.572, 11.772], [6.371, 1.012, 7.507], [2.298, 1.101, 9.45], [0.568, 9.525, 5.724], [6.117, 4.262, 12.934], [5.334, 5.052, 9.559], [1.911, 5.924, 11.438], [9.56, 9.828, 8.138], [6.321, 10.388, 10.19], [1.297, 8.131, 5.227], [8.512, 6.07, 10.031], [3.668, 0.271, 9.702], [8.597, 4.931, 5.527], [0.916, 8.295, 14.288], [7.527, 2.142, 9.498], [2.359, 2.862, 12.005], [0.085, 3.268, 6.139], [0.14, 9.434, 12.076], [5.678, 6.229, 10.64], [8.351, 9.051, 7.383], [9.152, 0.88, 7.968], [5.559, 10.349, 6.76], [3.922, 2.935, 12.642], [9.036, 7.612, 13.295], [2.138, 6.81, 7.403], [4.47, 8.488, 10.401], [9.605, 9.273, 9.651], [6.435, 1.932, 11.867], [0.706, 6.848, 12.001], [9.245, 4.48, 8.111], [2.243, 1.184, 7.793], [7.773, 6.522, 7.478], [0.042, 8.041, 12.973], [4.99, 8.908, 13.887], [9.147, 3.828, 6.602], [1.614, 5.299, 5.344], [5.392, 3.204, 11.958], [8.038, 7.598, 5.141], [1.598, 0.23, 5.391], [6.657, 4.666, 8.738], [1.607, 3.85, 6.149], [4.051, 5.562, 8.661], [10.165, 6.702, 6.507], [6.602, 9.758, 5.62], [7.25, 1.114, 10.718], [1.216, 6.734, 6.068], [0.886, 0.486, 10.064], [7.919, 4.905, 14.647], [4.937, 9.768, 9.56], [2.69, 1.112, 6.224], [6.46, 4.26, 14.592], [3.568, 8.4, 14.481], [10.112, 10.298, 10.836], [4.78, 10.304, 13.191], [4.744, 7.292, 11.433], [8.066, 5.465, 8.658], [5.009, 3.751, 10.483], [8.752, 0.635, 11.237], [8.619, 6.443, 6.105], [5.19, 9.317, 7.992], [2.451, 5.576, 8.415], [8.099, 9.102, 5.771], [5.588, 3.9, 21.041], [4.118, 7.401, 22.429], [2.822, 2.154, 22.804], [4.206, 5.62, 18.968], [5.265, 9.15, 22.854], [6.902, 5.752, 19.201], [2.424, 5.479, 14.485], [8.117, 3.902, 20.851], [9.386, 5.893, 18.668], [6.704, 5.65, 21.332], [1.454, 2.154, 21.329], [6.885, 4.036, 17.302], [4.415, 3.77, 17.146], [1.817, 0.042, 17.108], [1.455, 9.152, 21.326], [2.303, 7.193, 15.357], [0.016, 2.15, 22.855], [3.093, 0.366, 18.589], [6.75, 7.304, 17.127], [2.823, 9.155, 22.801], [2.821, 5.656, 22.803], [4.118, 0.4, 22.431], [8.222, 4.12, 18.757], [4.407, 2.085, 18.939], [3.064, 3.758, 18.734], [4.516, 0.539, 16.943], [1.762, 4.408, 11.95], [10.391, 5.894, 15.67], [5.711, 9.326, 17.133], [2.868, 7.402, 20.844], [1.731, 9.122, 19.246], [5.263, 5.65, 22.854], [1.845, 2.119, 19.167], [8.072, 5.653, 22.808], [7.248, 2.162, 19.092], [5.782, 2.179, 17.425], [0.338, 3.903, 21.042], [6.863, 9.194, 19.035], [0.339, 7.403, 21.041], [0.016, 9.152, 22.854], [9.369, 7.402, 22.434], [1.95, 3.953, 16.934], [9.448, 9.113, 19.275], [5.506, 5.651, 17.42], [4.195, 9.011, 18.507], [0.306, 9.292, 17.734], [4.117, 3.9, 22.432], [8.118, 0.402, 20.85], [9.786, 3.601, 17.708], [8.074, 2.154, 22.809], [8.119, 7.401, 20.85], [0.41, 5.248, 17.445], [1.677, 5.547, 19.143], [6.705, 2.152, 21.334], [3.888, 6.924, 16.819], [6.985, 0.436, 17.117], [6.071, 8.978, 15.129], [2.868, 0.402, 20.845], [5.59, 0.402, 21.042], [9.37, 0.401, 22.433], [0.339, 0.402, 21.038], [1.453, 5.654, 21.328], [2.973, 7.315, 18.669], [5.264, 2.151, 22.859], [6.706, 9.152, 21.331], [8.24, 0.282, 18.743], [5.592, 7.401, 21.041], [9.368, 3.901, 22.436], [8.073, 9.154, 22.807], [8.201, 7.528, 18.691], [2.865, 3.902, 20.847], [0.015, 5.652, 22.856], [8.499, 6.945, 15.311], [0.672, 2.014, 17.131], [9.729, 0.494, 17.545], [9.222, 8.165, 16.969], [3.537, 3.86, 15.155], [0.231, 4.474, 13.933], [6.486, 0.802, 14.214], [1.564, 2.086, 13.12], [5.353, 5.272, 15.259], [7.617, 6.219, 12.033], [1.42, 7.44, 17.256], [10.305, 7.132, 9.63], [5.964, 2.774, 15.137], [2.452, 10.449, 13.702]]}, "structure_after_r2SCAN": {"cell_angstrom": [10.5, 10.5, 28.0], "elements": "O O O O O O O O O Si O O Si Si O Si Si Si O O O O O O O Si O O O O O Si O O O O O O O O O O Si Si Si O Si O O O Si O O O Si Si O O Si Si Si O Si O Si Si O O Si O Si Si O Hf O O O O O O O Hf Hf O O O Hf Hf O Hf O O O Hf Hf O Hf O O O Hf O O O O O O Hf O O O O Hf O O Hf O Hf Hf O O O O Hf O Hf O O O O O Hf O Hf Hf O Hf Hf O Hf O Hf O O Tb Na O O Tb Na Na O O Na O Na O Na", "tags": "10010001001010111010110111011000110111100011001000000010111011111011000022212112122111212112221111111212121121222111112212211211122222122122212211111111111111", "positions_angstrom": [[2.426, 2.392, 10.394], [7.977, 2.748, 6.768], [0.426, 9.484, 7.351], [5.555, 7.725, 12.674], [2.584, 2.646, 5.641], [4.185, 0.449, 6.102], [9.515, 9.741, 5.164], [1.668, 5.864, 9.79], [2.039, 4.202, 7.667], [7.746, 1.691, 7.964], [3.371, 6.497, 11.704], [6.371, 1.012, 7.507], [2.307, 1.078, 9.442], [0.568, 9.525, 5.724], [6.152, 4.238, 12.775], [5.325, 5.023, 9.539], [1.92, 5.894, 11.423], [9.56, 9.828, 8.138], [6.35, 10.339, 10.155], [1.297, 8.131, 5.227], [8.524, 6.077, 10.02], [3.682, 0.263, 9.694], [8.597, 4.931, 5.527], [0.938, 8.289, 14.255], [7.526, 2.138, 9.493], [2.353, 2.844, 11.974], [0.085, 3.268, 6.139], [0.165, 9.448, 12.06], [5.702, 6.187, 10.605], [8.351, 9.051, 7.383], [9.152, 0.88, 7.968], [5.559, 10.349, 6.76], [3.924, 2.921, 12.577], [9.063, 7.609, 13.194], [2.138, 6.81, 7.403], [4.453, 8.441, 10.339], [9.597, 9.266, 9.646], [6.416, 1.875, 11.821], [0.757, 6.878, 11.954], [9.245, 4.48, 8.111], [2.243, 1.184, 7.793], [7.773, 6.522, 7.478], [0.076, 8.045, 12.935], [5.016, 8.913, 13.742], [9.147, 3.828, 6.602], [1.614, 5.299, 5.344], [5.389, 3.152, 11.874], [8.038, 7.598, 5.141], [1.598, 0.23, 5.391], [6.657, 4.666, 8.738], [1.607, 3.85, 6.149], [4.051, 5.562, 8.661], [10.165, 6.702, 6.507], [6.602, 9.758, 5.62], [7.254, 1.079, 10.69], [1.216, 6.734, 6.068], [0.887, 0.465, 10.029], [8.079, 4.73, 14.386], [4.94, 9.747, 9.559], [2.69, 1.112, 6.224], [6.587, 4.163, 14.41], [3.602, 8.391, 14.324], [10.122, 10.293, 10.82], [4.801, 10.314, 13.057], [4.757, 7.252, 11.368], [8.066, 5.465, 8.658], [4.99, 3.688, 10.4], [8.759, 0.63, 11.216], [8.619, 6.443, 6.105], [5.19, 9.317, 7.992], [2.451, 5.576, 8.415], [8.099, 9.102, 5.771], [5.724, 3.809, 20.806], [4.255, 7.309, 22.194], [2.959, 2.062, 22.568], [4.327, 5.548, 18.77], [5.401, 9.059, 22.619], [7.028, 5.663, 18.967], [2.546, 5.446, 14.271], [8.254, 3.81, 20.616], [9.497, 5.803, 18.407], [6.841, 5.559, 21.097], [1.59, 2.062, 21.094], [7.031, 3.958, 17.057], [4.554, 3.705, 16.958], [1.958, -0.065, 16.839], [1.591, 9.061, 21.091], [2.394, 7.12, 15.188], [0.152, 2.059, 22.62], [3.207, 0.28, 18.349], [6.865, 7.226, 16.904], [2.96, 9.064, 22.566], [2.958, 5.565, 22.567], [4.254, 0.309, 22.196], [8.351, 4.026, 18.523], [4.536, 2.003, 18.728], [3.187, 3.668, 18.516], [4.636, 0.464, 16.743], [1.729, 4.371, 11.888], [10.504, 5.787, 15.458], [5.83, 9.249, 16.948], [3.004, 7.311, 20.609], [1.856, 9.053, 19.003], [5.399, 5.558, 22.619], [1.965, 2.023, 18.914], [8.209, 5.562, 22.573], [7.378, 2.08, 18.854], [5.907, 2.098, 17.222], [0.474, 3.812, 20.807], [6.995, 9.113, 18.806], [0.475, 7.311, 20.806], [0.153, 9.061, 22.619], [9.505, 7.31, 22.199], [2.079, 3.862, 16.694], [9.581, 9.028, 19.046], [5.632, 5.569, 17.231], [4.311, 8.909, 18.28], [0.423, 9.204, 17.494], [4.253, 3.808, 22.197], [8.255, 0.311, 20.614], [9.919, 3.496, 17.493], [8.211, 2.063, 22.574], [8.256, 7.31, 20.615], [0.535, 5.144, 17.231], [1.798, 5.441, 18.914], [6.842, 2.061, 21.099], [3.977, 6.805, 16.599], [7.114, 0.359, 16.885], [6.124, 8.959, 14.946], [3.004, 0.311, 20.61], [5.726, 0.311, 20.807], [9.507, 0.309, 22.198], [0.476, 0.311, 20.803], [1.59, 5.562, 21.093], [3.086, 7.224, 18.456], [5.401, 2.06, 22.624], [6.842, 9.06, 21.096], [8.375, 0.201, 18.506], [5.728, 7.31, 20.806], [9.504, 3.81, 22.2], [8.21, 9.063, 22.572], [8.327, 7.445, 18.474], [3.002, 3.811, 20.612], [0.152, 5.561, 22.621], [8.578, 6.799, 15.159], [0.806, 1.919, 16.859], [9.86, 0.412, 17.311], [9.333, 8.083, 16.755], [3.635, 3.796, 14.969], [0.195, 4.211, 13.849], [6.592, 0.696, 14.119], [1.577, 2.092, 13.122], [5.531, 5.211, 15.09], [7.626, 6.17, 12.001], [1.509, 7.323, 17.072], [10.318, 7.141, 9.697], [6.057, 2.691, 14.937], [2.476, 10.462, 13.859]]}, "notes_on_the_results": {"known_limit": "Where our DFT code holds a lanthanide's 4f shell in the core, it uses pslibrary's PAW files with an added f projector. That projector was set by agreement with VASP, so a repeat in VASP isn't wholly independent. "}, "run_times": ["melt and quench of 2 cells with the learned potential PET-MAD, 64 runs (158 atoms): 2,491 to 6,196 s each on 4 vCPUs (AMD EPYC, Intel Xeon).", "r²SCAN relaxation in our DFT code, 127 runs (158 atoms): 100 to 1,220 s each on 16 vCPUs (AMD EPYC, Intel Xeon).", "HSE06 single point in our DFT code, 4 runs (158 atoms): 748 to 918 s each on 16 vCPUs (Intel Xeon)."]}